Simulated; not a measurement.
{"formula": "Ba3Fe3NbSi2O14", "space_group": "P321", "property": "piezoelectric response", "method": {"name": "r²SCAN+U (U = 2.5 eV on Fe), from the Berry phases and stresses of strained cells, the Born charges and the vibrations at Γ, at 0 K, with those charges from Berry phases, and with the electronic permittivity in HSE06, in its magnetic order and averaged over that order's domains", "program": "dft", "known_error": "In our tests of r²SCAN on three crystals like wurtzite, d₃₃ was 2 to 20% from the measured one, and a soft crystal's coefficients, or those whose electrons' and atoms' parts largely cancel, can be much further off; none of those tests was on a magnet."}, "notes": ["Perturbation theory here doesn't take r²SCAN with spin, so the electronic permittivity, on which k² and g rest in part, is HSE06's. In our tests HSE06's electronic permittivity was 5% below the measured one in MnO, and 7 to 25% below PBEsol+U's in four oxides.", "The coefficients are the independent ones of one structural domain, in Voigt's notation, with x along a and y in the plane of a and b. e is for a held strain, and d for a free crystal.", "The remaining notes are on the crystal's structure and ground state.", "In our tests on oxides, the gap in r²SCAN with a U missed measured ones by 0.5 eV on average, and was about as often too wide as too narrow.", "r²SCAN+U can choose the wrong magnetic order, or give one to a crystal that really has none."], "caution": "The crystal's structure or ground state is in some doubt; see the notes after the results.", "values": {"largest_longitudinal_e_C_per_m2": 0.46, "largest_longitudinal_d_pC_per_N": 7.2, "largest_shear_d_pC_per_N": 14.4, "size_of_hydrostatic_d_pC_per_N": 0.0, "largest_longitudinal_g_mV_m_per_N": 62.0, "largest_thickness_coupling_k2_percent": 1.5, "largest_shear_thickness_coupling_k2_percent": 5.6, "largest_clamped_film_e31f_C_per_m2": 0.68, "largest_harvesting_figure_GPa": 4.2, "e_C_per_m2": {"e11": -0.46, "e14": 0.03}, "d_pC_per_N": {"d11": -7.2, "d14": 2.7}, "elastic_constants_GPa": {"C11": 129, "C12": 62.5, "C13": 71.2, "C33": 162, "C44": 48.9, "C14": 7.2}}, "structure": {"cell": {"a": 8.577, "c": 5.249}, "sites": [["Ba", "3e", 0.4317, 0, 0], ["Fe", "3f", 0.7478, 0, 0.5], ["Nb", "1a", 0, 0, 0], ["Si", "2d", "1/3", "2/3", 0.5234], ["O", "2d", "1/3", "2/3", 0.2191], ["O", "6g", 0.1006, 0.2158, 0.224], ["O", "6g", 0.1769, 0.7016, 0.6476]], "relaxed_in": "r²SCAN+U (U = 2.5 eV on Fe)", "starting_structure": "a calculated one from the Materials Project"}, "ground_state": {"method": "r²SCAN+U", "program": "dft", "energy_above_hull_meV_per_atom": 3, "magnetic_order": "ferrimagnetic", "kind_of_order_is_decided_in_this_method": false}, "notes_on_the_results": {"notes": ["The longitudinal e is largest in size along a, at −0.46 C/m². Of that, +0.08 comes from the electrons with the atoms held, and −0.54 from the atoms' shifts.", "A plate's most nearly longitudinal thickness vibration has a coupling k² of up to 1.5%, with the plate's normal along a. Along it, the static permittivity with the cell held is 12.3, and the stiffness against stretching is 129 GPa. A shear thickness vibration's k² is up to 5.6%, with the normal along (x, y, z) = (0.00, −1.00, 0.10). Its motion is along (x, y, z) = (1.00, 0.00, 0.00), with an e of 0.45 C/m² in size and a stiffness at zero field of 32.0 GPa. The static permittivity along that normal is 12.4.", "In a film that its substrate holds in the plane, the transverse coefficient e₃₁,f, which is the charge on its faces for a stretch in the plane, is up to 0.68 C/m² in size, with the film's normal along a. With that normal, e₃₁,f is +0.68 C/m² for a stretch along (x, y, z) = (0.00, 0.99, 0.12), against +0.24 for one across that. Of the +0.68, −0.13 comes from the electrons with the atoms held, and +0.81 from the atoms' shifts. The harvesting figure e₃₁,f²/ε is up to 4.2 GPa, with the normal along a, where the film's relative permittivity is 12.5.", "In size, the largest longitudinal d is 7.2 pC/N, along a. The largest voltage coefficient g of a plate with electrodes on its faces, which is d over the free crystal's permittivity, both along its normal, is 62.0 mV m/N, along a. The largest shear coefficient of any cut is 14.4 pC/N in size, with the field along (x, y, z) = (0.00, −1.00, 0.09), and the shear in a plane that contains the field. The crystal isn't polar, so an equal pressure on all sides gives no polarisation.", "For comparison, the crystal was relaxed again and calculated wholly in PBEsol, with a U of 3.5 eV on Fe. Its volume there is 1.6% smaller. That gives a largest longitudinal e of 0.47 C/m² and d of 7.5 pC/N. That relaxation, and any run in PBEsol with phonons or Berry phases, count in this record's times, but not in its values.", "The remaining notes are on the crystal's structure and ground state.", "The magnetic order is undecided, since most of the net moment is that of Fe spins, alone or in chains or layers, on which the other spins' couplings largely cancel, and no order was obtained that differs only in that these alternate.", "A non-collinear magnetic order, of which none was calculated, is likely to be lower."]}, "run_times": {"this_property": ["r²SCAN+U finite-difference Γ-point phonons with their ground state (23 atoms, 36 k-points, spin-polarised): 32 min on 16 vCPUs (AMD EPYC).", "r²SCAN+U single point with Berry-phase polarisation, 79 runs (23 atoms, 45 k-points, spin-polarised): 61 s to 2.0 min each on 16 vCPUs (AMD EPYC), summing to 2.0 h.", "HSE06 single point (23 atoms, 9 k-points, spin-polarised): 29 s on 16 vCPUs (AMD EPYC).", "HSE06 DFPT permittivity and Born charges with their ground state (23 atoms, 9 k-points, spin-polarised): 6.1 min on 32 vCPUs (AMD EPYC).", "PBEsol+U single point (23 atoms, 36 k-points, spin-polarised): 33 s on 4 vCPUs (AMD EPYC).", "PBEsol+U single point (23 atoms, 120 k-points, spin-polarised): 28 s on 16 vCPUs (AMD EPYC).", "PBEsol+U relaxation (23 atoms, 36 k-points, spin-polarised, 8 steps): 29 s on 16 vCPUs (AMD EPYC).", "PBEsol+U single point with band energies, 3 runs (23 atoms, 120 k-points, spin-polarised): from 26 s (bands at 15 k-points) to 56 s (bands at 80 k-points) on 16 vCPUs (AMD EPYC), summing to 2.0 min.", "PBEsol+U DFPT Γ-point phonons, permittivity and Born charges with their ground state (23 atoms, 48 k-points, 360-point k-mesh for the field's response in a reduced basis, spin-polarised): 47 min on 32 vCPUs (AMD EPYC).", "PBEsol+U single point with Berry-phase polarisation, 5 runs (23 atoms, 45 k-points, spin-polarised): 3.0 to 3.5 min each on 4 vCPUs (AMD EPYC), summing to 17 min.", "PBEsol+U single point with Berry-phase polarisation, 4 runs (23 atoms, 45 k-points, spin-polarised): 76 to 94 s each on 16 vCPUs (AMD EPYC), summing to 5.7 min.", "Together these used 72 vCPU-hours."]}}